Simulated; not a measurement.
{"material": "amorphous SiO₂/largely crystalline HfO₂ with an oxide layer of 75% Sm and 25% P", "family": "dipole layers between amorphous silica and largely crystalline hafnia", "design": {"dopant": "Sm", "codopant": "P", "share": 25}, "added_cations_1e14_per_cm2": {"P": 1.81, "Sm": 5.44}, "method": "Learned potentials made this structure. NEP89 quenched the two films, and PET-MAD relaxed them, and then, with every mass set to 25 u, melted the middle of the stack at 5000 K, held it at 3200 K for 4.5 ps, cooled it to 1400 K in 9 ps and then to 100 K, and relaxed it. r²SCAN in our DFT code at 500 eV (PAW, Γ point, dipole correction) then relaxed it for up to 12 steps, towards 0.12 eV/Å. Atoms tagged 0 stayed where the potentials put them, and those tagged 2 moved as one body. The undoped stacks' and crystalline oxides' values were calculated beforehand in our DFT code, with the same PAW files. A threshold shift is the vacuum step of a blank, which is the same stack with a layer of HfO₂, less this stack's. The learned potential is poor for open 4f shells, so it melted Y in place of Sm, and only the DFT relaxation tells the two apart. There Sm is trivalent, with its 4f electrons held in the core, so their levels are left out of the gap. In trials with P alone, no chain of bonds joined the silica to the hafnia in 3 of 16 cells. The shift of such a cell is that of two separate faces with the oxide between them, and not of a bonded gate stack.", "check_against_measurements": "This method missed its check: for six elements, differences between mean shifts were 0.32 V off, where 0.25 was allowed and predicting no change gives 0.44. That supports a large change's direction, and not its size. The other quantities are unchecked. No measured shift was compared for P. No measured shift was compared for Sm.", "limits": "There is no silicon channel, gate metal or fixed charge, and the layer was put at the interface by hand. The potentials have no explicit long-range electrostatics. PET-MAD's energies favour large dipoles more than r²SCAN's do, so it probably exaggerates differences between layers. The slab's free faces can set its gap. The melt's height is fixed by an assumed volume for each oxide, which the added thickness mostly repeats.", "note": "This is one small glass. Its step scatters from glass to glass by 0.6 to 1.2 V, depending on the layer, so only the mean of many is a prediction. A state's shares are as our DFT code divides it among the atoms, and another division would give other shares.", "caution": "Some of these results are doubtful; see the notes after them.", "zero_of_the_shifts": "The blank only adds HfO₂ to HfO₂, which should shift nothing, yet its vacuum step lies 0.26 ± 0.05 V from that of the stack with no layer, for an unknown cause. So the zero of these shifts is unsure by about that much, and those from the blank were mostly more negative than the measured ones.", "threshold_shift_of_all_cells_V": {"mean": -0.531, "standard_error": 0.08, "cells": 126, "mean_from_the_stack_with_no_layer": -0.278}, "r2SCAN": {"vacuum_step_hafnia_less_silica_eV": -0.921, "slab_gap_eV": 3.989, "highest_filled_state_shares": {"O": 0.95, "Si": 0.0, "Hf": 0.05, "Sm": 0.0, "P": 0.0}, "lowest_empty_state_shares": {"O": 0.48, "Si": 0.0, "Hf": 0.44, "Sm": 0.07, "P": 0.0}, "threshold_shift_V": 0.037, "largest_force_left_eV_per_angstrom": 0.055, "dopants": {"P": {"effective_coordination_number": 3.98, "oxygen_bond_angstrom": 1.543, "share_of_its_oxygens_on_Si": 0.0, "share_of_its_oxygens_on_Hf": 0.25}, "Sm": {"effective_coordination_number": 5.08, "oxygen_bond_angstrom": 2.312, "share_of_its_oxygens_on_Si": 0.23, "share_of_its_oxygens_on_Hf": 0.54}}, "Si_O_Si_bridges": 46, "oxygens_on_one_Si": 4, "O_O_bonds": 0}, "structure_from_the_learned_potentials": {"cell_angstrom": [10.5, 10.5, 30.0], "elements": "O Si O O O O Si O O O Si O O Si O O Si Si Si O O Si O O O Si Si O Si O O O Si O O Si Si O O Si O Si O Si O O O O Si Si O O Si O O Si O O Si O O O O O O O Si O O O Si O O O Hf O O O O O Hf O O Hf O O Hf O O O Hf O O O Hf O O O Hf O Hf O O O O O O O O O O O Hf O O Hf Hf Hf O O Hf O O Hf Hf Hf Hf Hf Hf Hf O O O Hf Hf Hf O O O O O O Hf O O O Sm P O O Sm O O O O O O O P O O Sm Sm O Sm Sm", "tags": "0100100010110011011101001011001101001001100010000001001000010111011011111122122211121122122121122121112221121222221121222221212221111111211112121111111111111111111111", "positions_angstrom": [[7.891, 5.193, 6.558], [9.356, 1.736, 10.573], [6.822, 0.282, 8.288], [1.609, 0.13, 8.238], [1.634, 1.75, 10.559], [0.536, 1.276, 6.117], [8.693, 3.921, 7.222], [8.406, 7.182, 8.259], [3.236, 8.801, 12.864], [0.491, 7.145, 8.152], [8.822, 4.645, 10.338], [7.839, 1.762, 10.076], [2.058, 3.404, 5.608], [9.74, 7.282, 9.198], [9.652, 6.079, 10.348], [6.943, 8.867, 10.242], [4.563, 2.6, 8.497], [2.442, 7.954, 11.784], [3.146, 5.084, 11.669], [7.302, 4.811, 10.879], [5.439, 8.671, 7.991], [9.988, 9.279, 11.325], [3.94, 5.146, 5.469], [1.858, 6.798, 5.879], [4.758, 5.083, 11.989], [4.308, 0.776, 6.168], [6.012, 5.782, 11.169], [0.991, 8.78, 11.707], [6.03, 9.64, 9.142], [7.02, 7.79, 6.085], [5.931, 1.752, 11.987], [3.493, 1.118, 12.16], [7.302, 1.797, 8.554], [9.833, 8.78, 9.786], [4.41, 7.724, 5.724], [0.564, 7.515, 6.555], [7.181, 8.498, 11.837], [9.622, 7.086, 5.927], [4.414, 2.258, 5.419], [2.211, 2.116, 12.014], [8.807, 8.522, 12.119], [1.221, 1.483, 9.041], [6.127, 2.892, 8.594], [3.434, 6.524, 6.205], [4.039, 6.447, 16.711], [3.928, 3.719, 7.542], [5.436, 10.142, 5.811], [4.317, 1.161, 7.76], [8.194, 6.815, 6.679], [3.628, 3.622, 5.953], [8.135, 2.38, 7.27], [2.984, 5.195, 10.056], [0.884, 2.815, 6.537], [3.536, 6.479, 7.815], [10.11, 1.482, 9.174], [1.424, 10.497, 6.616], [8.848, 4.271, 8.783], [2.868, 0.084, 5.88], [5.616, 8.594, 6.374], [9.554, 3.33, 11.156], [0.703, 9.109, 6.298], [6.628, 6.98, 12.048], [2.408, 3.731, 12.231], [4.965, 10.451, 10.121], [10.112, 3.799, 6.449], [4.109, 2.429, 10.044], [3.731, 6.506, 9.408], [1.507, 2.741, 8.054], [5.322, 6.323, 9.786], [6.527, 9.453, 12.904], [4.755, 1.272, 11.052], [3.106, 7.777, 10.262], [9.676, 8.703, 16.631], [3.0, 6.17, 20.97], [10.088, 0.686, 23.051], [8.34, 10.07, 22.764], [9.962, 1.036, 20.903], [6.588, 9.748, 24.576], [8.339, 7.346, 22.572], [8.335, 2.096, 22.565], [10.177, 5.214, 19.341], [3.632, 2.424, 17.392], [6.404, 7.144, 16.055], [4.837, 8.6, 24.153], [8.781, 3.835, 19.935], [8.963, 4.275, 15.192], [1.336, 8.602, 24.157], [1.336, 4.823, 22.767], [4.816, 4.765, 19.313], [4.837, 10.07, 22.762], [8.336, 3.347, 24.151], [6.71, 5.924, 20.86], [8.338, 4.821, 22.765], [2.541, 2.862, 20.026], [8.124, 7.597, 20.46], [3.088, 2.055, 24.52], [3.092, 7.306, 24.529], [1.831, 4.041, 15.569], [6.587, 5.935, 23.056], [4.374, 0.412, 15.017], [8.462, 2.651, 16.491], [1.137, 9.588, 19.831], [4.835, 4.822, 22.766], [6.584, 7.307, 24.524], [6.586, 2.055, 24.519], [3.649, 8.411, 19.978], [0.836, 1.455, 18.56], [4.833, 7.347, 22.569], [4.785, 0.664, 18.819], [4.835, 2.096, 22.565], [10.084, 2.054, 24.524], [1.336, 10.071, 22.764], [3.087, 0.686, 23.05], [1.334, 7.349, 22.574], [10.094, 6.482, 20.924], [6.906, 4.689, 19.168], [8.338, 8.599, 24.155], [1.541, 2.528, 17.018], [3.086, 9.748, 24.577], [1.334, 2.098, 22.567], [4.836, 3.347, 24.151], [10.089, 9.746, 24.58], [10.084, 7.304, 24.533], [1.677, 7.746, 20.409], [10.086, 5.937, 23.059], [1.436, 1.204, 20.427], [1.335, 3.349, 24.153], [6.589, 0.684, 23.049], [3.086, 5.937, 23.058], [8.153, 1.831, 20.247], [6.4, 2.839, 19.672], [3.234, 0.461, 21.005], [6.651, 0.597, 20.944], [4.305, 2.787, 19.261], [4.811, 6.746, 20.324], [4.971, 10.009, 20.442], [6.586, 4.495, 24.578], [7.41, 4.279, 17.28], [6.228, 8.399, 20.56], [8.55, 1.453, 18.281], [7.36, 1.616, 15.389], [10.086, 4.494, 24.581], [3.979, 0.293, 16.909], [3.085, 4.495, 24.58], [2.111, 0.501, 16.379], [1.271, 1.698, 13.256], [10.043, 10.142, 18.286], [0.302, 8.212, 15.686], [0.411, 9.072, 14.442], [2.331, 6.36, 12.304], [0.297, 3.565, 14.226], [8.8, 9.137, 19.644], [1.17, 6.656, 18.827], [8.565, 6.248, 18.701], [5.78, 6.942, 18.426], [0.648, 4.241, 17.893], [9.73, 0.426, 11.496], [10.44, 6.678, 15.479], [5.225, 7.359, 17.014], [10.374, 2.144, 15.892], [1.687, 8.152, 16.357], [1.928, 5.963, 16.775], [2.292, 10.275, 14.098], [4.762, 8.843, 17.06], [8.315, 6.09, 16.254], [6.163, 0.745, 13.842]]}, "structure_after_r2SCAN": {"cell_angstrom": [10.5, 10.5, 30.0], "elements": "O Si O O O O Si O O O Si O O Si O O Si Si Si O O Si O O O Si Si O Si O O O Si O O Si Si O O Si O Si O Si O O O O Si Si O O Si O O Si O O Si O O O O O O O Si O O O Si O O O Hf O O O O O Hf O O Hf O O Hf O O O Hf O O O Hf O O O Hf O Hf O O O O O O O O O O O Hf O O Hf Hf Hf O O Hf O O Hf Hf Hf Hf Hf Hf Hf O O O Hf Hf Hf O O O O O O Hf O O O Sm P O O Sm O O O O O O O P O O Sm Sm O Sm Sm", "tags": "0100100010110011011101001011001101001001100010000001001000010111011011111122122211121122122121122121112221121222221121222221212221111111211112121111111111111111111111", "positions_angstrom": [[7.891, 5.193, 6.558], [9.374, 1.725, 10.566], [6.822, 0.282, 8.288], [1.609, 0.13, 8.238], [1.63, 1.723, 10.561], [0.536, 1.276, 6.117], [8.693, 3.921, 7.222], [8.406, 7.182, 8.259], [3.235, 8.717, 12.876], [0.491, 7.145, 8.152], [8.845, 4.638, 10.336], [7.857, 1.765, 10.068], [2.058, 3.404, 5.608], [9.74, 7.282, 9.198], [9.673, 6.074, 10.344], [6.964, 8.862, 10.211], [4.563, 2.6, 8.497], [2.444, 7.906, 11.773], [3.188, 5.06, 11.634], [7.334, 4.81, 10.895], [5.439, 8.671, 7.991], [9.997, 9.251, 11.329], [3.94, 5.146, 5.469], [1.858, 6.798, 5.879], [4.79, 5.079, 11.972], [4.308, 0.776, 6.168], [6.038, 5.779, 11.147], [0.987, 8.686, 11.654], [6.03, 9.64, 9.142], [7.02, 7.79, 6.085], [5.948, 1.839, 11.906], [3.521, 1.083, 12.132], [7.302, 1.797, 8.554], [9.812, 8.781, 9.78], [4.41, 7.724, 5.724], [0.564, 7.515, 6.555], [7.184, 8.51, 11.808], [9.622, 7.086, 5.927], [4.414, 2.258, 5.419], [2.245, 2.084, 11.996], [8.807, 8.49, 12.11], [1.221, 1.483, 9.041], [6.127, 2.892, 8.594], [3.434, 6.524, 6.205], [4.388, 6.855, 16.578], [3.928, 3.719, 7.542], [5.436, 10.142, 5.811], [4.317, 1.161, 7.76], [8.194, 6.815, 6.679], [3.628, 3.622, 5.953], [8.135, 2.38, 7.27], [3.022, 5.163, 10.026], [0.884, 2.815, 6.537], [3.536, 6.479, 7.815], [10.114, 1.478, 9.16], [1.424, 10.497, 6.616], [8.848, 4.271, 8.783], [2.868, 0.084, 5.88], [5.616, 8.594, 6.374], [9.579, 3.322, 11.14], [0.703, 9.109, 6.298], [6.614, 7.0, 12.014], [2.47, 3.702, 12.186], [4.968, 10.44, 10.119], [10.112, 3.799, 6.449], [4.092, 2.415, 10.031], [3.762, 6.484, 9.396], [1.507, 2.741, 8.054], [5.354, 6.285, 9.749], [6.531, 9.506, 12.832], [4.77, 1.27, 11.032], [3.146, 7.739, 10.269], [9.867, 8.672, 16.513], [3.433, 6.497, 20.861], [10.536, 0.996, 22.963], [8.789, 10.38, 22.676], [10.404, 1.302, 20.845], [7.037, 10.058, 24.488], [8.788, 7.656, 22.484], [8.784, 2.406, 22.476], [10.608, 5.535, 19.269], [3.975, 2.742, 17.323], [6.708, 7.599, 15.888], [5.286, 8.91, 24.065], [9.262, 4.107, 19.851], [9.221, 4.497, 15.131], [1.785, 8.912, 24.069], [1.785, 5.133, 22.678], [5.276, 5.079, 19.239], [5.286, 10.38, 22.673], [8.785, 3.657, 24.062], [7.147, 6.246, 20.779], [8.786, 5.131, 22.676], [3.025, 3.164, 19.998], [8.569, 7.92, 20.37], [3.537, 2.365, 24.432], [3.54, 7.616, 24.441], [2.173, 4.276, 15.431], [7.036, 6.245, 22.967], [4.579, 0.689, 14.978], [8.774, 2.917, 16.452], [1.632, 9.928, 19.689], [5.284, 5.132, 22.677], [7.033, 7.617, 24.436], [7.035, 2.365, 24.43], [4.087, 8.727, 19.881], [1.18, 1.896, 18.557], [5.282, 7.657, 22.481], [5.219, 1.009, 18.75], [5.284, 2.406, 22.476], [10.532, 2.364, 24.435], [1.785, 10.381, 22.676], [3.535, 0.996, 22.961], [1.782, 7.659, 22.486], [10.559, 6.789, 20.84], [7.364, 4.942, 19.166], [8.787, 8.909, 24.067], [1.878, 2.853, 16.945], [3.534, 10.058, 24.489], [1.782, 2.408, 22.479], [5.284, 3.657, 24.062], [10.538, 10.056, 24.492], [10.533, 7.614, 24.444], [2.118, 8.06, 20.307], [10.535, 6.247, 22.97], [1.869, 1.503, 20.354], [1.784, 3.659, 24.064], [7.038, 0.994, 22.961], [3.534, 6.247, 22.969], [8.613, 2.093, 20.166], [6.835, 3.121, 19.683], [3.677, 0.754, 20.922], [7.112, 0.867, 20.86], [4.742, 3.11, 19.182], [5.252, 7.065, 20.21], [5.411, 10.326, 20.357], [7.035, 4.805, 24.49], [7.738, 4.536, 17.259], [6.68, 8.708, 20.436], [8.949, 1.706, 18.211], [7.673, 1.841, 15.392], [10.535, 4.804, 24.492], [4.298, 0.647, 16.899], [3.534, 4.805, 24.492], [2.382, 0.712, 16.521], [1.327, 1.731, 13.258], [10.564, 10.424, 18.046], [0.417, 8.399, 15.407], [0.298, 9.363, 14.253], [2.325, 6.299, 12.276], [0.545, 3.832, 14.077], [9.327, 9.388, 19.51], [1.56, 7.036, 18.695], [8.968, 6.518, 18.658], [6.158, 7.299, 18.28], [1.07, 4.588, 17.795], [9.732, 0.405, 11.485], [10.752, 6.858, 15.144], [5.576, 7.754, 16.904], [10.695, 2.397, 15.893], [1.871, 8.537, 15.943], [2.272, 6.288, 16.564], [2.476, 10.321, 14.175], [5.09, 9.223, 17.012], [8.6, 6.429, 16.198], [6.442, 0.902, 13.815]]}, "notes_on_the_results": {"known_limit": "Where our DFT code holds a lanthanide's 4f shell in the core, it uses pslibrary's PAW files with an added f projector. That projector was set by agreement with VASP, so a repeat in VASP isn't wholly independent. "}, "run_times": ["melt and quench of 2 cells with the learned potential PET-MAD, 64 runs (166 atoms): 2,978 to 6,451 s each on 4 vCPUs (AMD EPYC, Intel Xeon).", "r²SCAN relaxation in our DFT code, 128 runs (166 atoms): 169 to 1,270 s each on 16 vCPUs (AMD EPYC, Intel Xeon).", "HSE06 single point in our DFT code, 3 runs (166 atoms): 434 to 578 s each on 16 vCPUs (AMD EPYC)."]}